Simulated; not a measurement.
{"formula": "Ta5NbMn4", "space_group": "P4/mmm", "property": "Bader charges", "method": {"name": "r²SCAN, with Bader's analysis of the density", "program": "our DFT code", "known_error": "In our tests on over 100 crystals, our DFT code's and VASP's mean charges of an element differed by 0.01 e in the median, and by about 0.3 e at most, in perchlorates, where our DFT code's match a calculation with all the electrons."}, "notes": ["Sites are numbered by element in the order of the structure's list, and are given only where an element's atoms differ by 0.05 e or more.", "A Bader charge is not an oxidation state: in a salt it's usually smaller, and in an alloy it also counts how the atoms share the space.", "Our own script averages the atoms' charges, and gives any maximum of the density on a bond between two like atoms of a non-metal or metalloid to those atoms.", "Electrons between the atoms, as in an electride, count as an atom's unless the density has a maximum there.", "The values leave out spin–orbit coupling."], "structure": {"cell": {"a": 3.07, "c": 15.849}, "sites": [["Ta", "1a", 0, 0, 0], ["Ta", "2g", 0, 0, 0.1909], ["Ta", "2g", 0, 0, 0.3821], ["Nb", "1d", 0.5, 0.5, 0.5], ["Mn", "2h", 0.5, 0.5, 0.0959], ["Mn", "2h", 0.5, 0.5, 0.2877]], "relaxed_in": "r²SCAN", "starting_structure": "a calculated one from the Alexandria database"}, "values": {"mean_charges_e": {"Ta": 0.57, "Nb": 0.14, "Mn": -0.74}, "charges_of_unlike_sites_e": {"Ta1": 0.74, "Ta2": 0.73, "Ta3": 0.31}, "mean_basin_volumes_Å3": {"Ta": 15.4, "Nb": 16.6, "Mn": 14.0}}, "ground_state": {"method": "r²SCAN", "program": "our DFT code", "energy_above_hull_meV_per_atom": 35, "magnetic_order": "none"}, "run_times": {"this_property": ["Our DFT code, r²SCAN single point with Bader charges (10 atoms, 576 k-points): 66 s on 4 vCPUs (Intel Xeon)."]}}